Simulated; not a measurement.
{"formula": "SrBiO3", "space_group": "P2_1/c", "property": "point defect", "of": {"defect": "N on O's site", "site": ["O", "4e", 0.2345, 0.6932, 0.4476]}, "method": {"name": "r²SCAN supercell at one k-point, searched from several starting structures in PBEsol, corrected for its size, and set against HSE06's band edges", "program": "VASP 6.6.1, with our DFT code for the band edges and the permittivity, and pydefect 0.10.1 for the correction", "known_error": "Twenty-four acceptors' levels were 0.26 eV from measured ones on average, and mostly too deep; formation energies were 0.5 eV off for Schottky and Frenkel pairs, nearly all in halides, and a like calculation of neutral oxygen vacancies was 0.8 eV off."}, "notes": ["Charges from +1 to −1 were calculated, in a supercell of 80 atoms whose images lie 11.9 Å apart. There, at one mean-value k-point, away from Γ, VASP relaxed nine defect structures with PBEsol, and then, with r²SCAN, the best at each charge that the defect held. A relaxation stops, often at its first step in the second functional, once it is predicted to gain under 4 meV more in the first or 8 meV in the second, and that gain is counted. One that runs out of steps may have up to 50 meV left. The size correction (after Kumagai and Oba) uses a static permittivity of 26 to 37 by axis. Of three sites it is on the one that is lowest at a charge of −1, by 0.05 and 0.07 eV in PBEsol. Its other charges were started only there, and on another site its levels may differ.", "Only the nearest neighbours are listed, so longer bonds may be left out.", "The remaining notes are on the crystal's structure and ground state.", "With spin–orbit coupling a gap in r²SCAN is usually too narrow, so it needn't be nearer the real one than the gap without."], "caution": "Some of these results are doubtful; see the notes after them.", "values": {"host_band_gap_eV": 1.19, "stable_charges": [1, -1], "further_charges_may_be_stable": true, "transition_levels": [{"charges": "+1/-1", "above_valence_band_eV": 0.65, "below_conduction_band_eV": 0.54}], "formation_energy_with_fermi_level_at_valence_band_top_eV": {"+1": 4.17, "-1": 5.47}, "formation_energy_with_fermi_level_in_mid_gap_eV": 4.77, "growth_for_these_energies": {"chemical_potentials_from_elements_at_0_K_eV": {"N": -1.03, "O": -0.78}, "in_equilibrium_with": ["N₂ gas at 1000 K and 1 bar", "solid Sr₂Bi₂O₅ from the Materials Project"]}}, "structure": {"cell": {"a": 5.947, "b": 6.128, "c": 10.363, "beta": 124.94}, "sites": [["Sr", "4e", 0.2366, 0.0502, 0.7507], ["Bi", "2a", 0, 0, 0], ["Bi", "2d", 0.5, 0, 0.5], ["O", "4e", 0.1298, 0.2154, 0.4413], ["O", "4e", 0.2345, 0.6932, 0.4476], ["O", "4e", 0.3419, 0.0417, 0.2376]], "relaxed_in": "r²SCAN", "starting_structure": "a measured one from the Crystallography Open Database"}, "ground_state": {"method": "r²SCAN", "program": "our DFT code", "energy_above_hull_meV_per_atom": 0, "magnetic_order": "none"}, "notes_on_the_results": {"notes": ["Aligned by the mean electrostatic potential, HSE06's valence-band top lies 0.36 eV below r²SCAN's, and its conduction-band bottom 0.13 eV above r²SCAN's, whose gap is 0.70 eV with the supercell's settings. These values leave out spin–orbit coupling, which narrows the ground state's gap by 0.10 eV. Unless it is said below, a deep level stays put while those edges move, so its depth changes by that edge's shift.", "The level (+1/−1) is where those two charges cross, but the charge 0 may be stable between them, since not every starting structure settled in the search for a distortion that traps its electron. The charge of −1 may not be stable at all, since the state at a charge of 0 may lie lower.", "At a charge of −1, it has 2 Bi at 2.11 to 2.20 Å and 1 Sr at 2.54 Å, where O had 2 Bi at 2.12 to 2.31 Å and 1 Sr at 2.53 Å. At a charge of +1, it has 2 Bi at 2.14 to 2.20 Å and 1 Sr at 2.56 Å, where O had 2 Bi at 2.12 to 2.31 Å and 1 Sr at 2.53 Å.", "By these energies the crystal can't form from O₂ at 1000 K and 1 bar (−1.10 eV for O), so the growth that needs the least of that gas is taken, whether or not it is the best.", "Not every starting structure settled in the search for a distortion that traps an electron at a charge of +1, so a lower state at a charge of 0 may have been missed.", "These further numbers aren't settled. A state at a charge of 0 isn't counted, since a carrier might trap itself more deeply. If it is counted, then by r²SCAN's own states, at +1, 0 and −1, the metastable (+1/0) lies 0.17 eV below the conduction-band bottom. A carrier in a wide orbital is counted from its band edge there, and moves with it from r²SCAN to HSE06. The energy of so spread a hole depends on the cell. At its one k-point, the perfect crystal's highest filled level lies 0.09 eV below the valence-band top.", "The remaining notes are on the crystal's structure and ground state.", "Learned potentials relaxed some other structures of this formula and put them higher, and DFT didn't calculate them, so one may still be lower.", "At its size, the gap in r²SCAN is typically 20 to 40% too narrow, by our tests, and can be under half the real one."]}, "run_times": {"this_property": ["Our DFT code, r²SCAN single point (20 atoms, 126 k-points): 7 s on 16 vCPUs (AMD EPYC).", "Our DFT code, HSE06 single point with band energies (20 atoms, 60 k-points, bands at 6 k-points): 3.0 min on 16 vCPUs (AMD EPYC).", "Our DFT code, r²SCAN single point with band energies (20 atoms, 75 k-points, bands at 4 k-points): 14 s on 4 vCPUs (AMD EPYC).", "Our DFT code, r²SCAN DFPT Γ-point phonons, permittivity and Born charges with their ground state (20 atoms, 72 k-points, further k-points of its own for the field's response): 92 s on 16 vCPUs (AMD EPYC).", "pydefect, finite-size charge corrections, 8 runs: 2 to 3 s each on 4 vCPUs (AMD EPYC), summing to 23 s.", "Its runs, timed or not, include those on the perfect crystal, and any on an element, but not those behind its hull of competing phases."]}}